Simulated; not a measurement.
{"title": "Ordered monolayers of R–SO₃H (R = octadecyl) on bare monoclinic WO₃(001)", "method": "Plane-wave PAW DFT in VASP 6.6.1, at 0 K with no vibrations. rev-vdW-DF2 relaxed the structures, and r²SCAN+rVV10, optB88-vdW and BEEF-vdW are single points on those. The three vdW-DFs use VASP's recommended PAW datasets at 500 eV, and r²SCAN+rVV10 harder ones at 600 eV. The single points have real-space projectors, a dipole correction and on a metal a finer mesh of k-points than the relaxations. Smearing is Gaussian, of 0.15 eV on a metal and otherwise 0.03, and energies are extrapolated to none. At each density, rigid molecules with extended chains were packed from random starts, the learned potential PET-MAD-S with D3 relaxed and varied the best of those, and DFT relaxed the lowest few. The free molecule is the lowest of up to four conformers, with its chain extended. A second search on the potential began from the lowest arrangements of the heads and their protons that it had found with ethyl tails.", "known_errors": "This kind of calculation missed our marks against measured monolayers, each of which was compared at its measured density, or else at the one with the lowest energy per molecule. For 33 layers the change of work function was off by 0.5 to 0.6 eV (69 to 87%, by the functional), mostly too negative, which is about as poor as guessing one value. Only 8 of those were measured from a clean face, and there rev-vdW-DF2 was off by 0.4 eV (56%). The tilts of 22 were off by 23° (109%), mostly too large. The thicknesses of 13 were off by 18%, and the densities of 18 by 19%, both mostly too small. The energies are unchecked. A second, harder search of 55 random layers found a packing over 0.1 eV lower for 3 of them, by up to 0.3 eV (16%). It moved their changes of work function, which depend strongly on the packing, by about 0.14 eV (12%) on average, and by up to 1.6 eV. Finer k-points moved 16 layers' energies by at most 0.02 eV (0.3% on average). The layer is a perfect crystal with at most three molecules in its cell, on a flat face. So small a cell can space the heads unevenly, which overstates a layer's crowding. A real layer has disordered chains, domains and pinholes, and may rebuild the face, as thiolates do on Cu, Ag and Au by binding adatoms. The search started from the stated form of the head, with acidic protons free to move, so another form may be lower. No barrier to forming the layer, or to its falling apart, was calculated. The energies leave out the entropy that a gas loses on binding, and any solvent, so they don't by themselves say which density forms. ", "face": {"name": "bare monoclinic WO₃(001)", "made": "The slab was cut from the bulk crystal, with 4 layers of octahedra, of which the lowest 2 are held. Half of the outer W keep their upright O. Its back is bare and relaxed. It keeps the lattice constants of r²SCAN+rVV10, and was relaxed again in each layer's own cell.", "caveat": "The crystal's relaxed lattice is up to 2.5% from the measured one (Acta Cryst. B 25, 1420), and the slab's W planes lie 3 to 4% further apart than in that relaxed crystal."}, "molecule": {"formula": "C₁₈H₃₈O₃S", "smiles": "OS(=O)(=O)CCCCCCCCCCCCCCCCCC", "R": "octadecyl"}, "equation": "R–SO₃H → RSO₃* + H*", "notation": "* marks what is on the face, and a negative energy is downhill from the clean face and the gas. The H* is on one of the face's anions. A tilt is from the face's normal, and the thickness runs from the clean face's highest atom to each molecule's highest, both other than H, and is averaged over the cell's molecules. The change of work function is that of the vacuum level over the face, against that under the slab. It leaves out band bending.", "layers": [{"molecules_per_nm²": 3.69, "area_per_molecule_Å²": 27.1, "molecules_in_the_cell": 2, "k_points": "2×2", "energy_of_the_equation_per_molecule_eV": {"rev-vdW-DF2": -2.71, "r²SCAN+rVV10": -2.8, "optB88-vdW": -3.45, "BEEF-vdW": -1.93}, "energy_per_area_in_rev-vdW-DF2_eV_per_nm²": -10.0, "change_of_work_function_eV": {"rev-vdW-DF2": -0.01, "r²SCAN+rVV10": 0.07, "optB88-vdW": 0.0, "BEEF-vdW": 0.09}, "tilt_of_each_tail_degrees": [48, 48], "thickness_Å": 16.8, "gauche_bonds_within_the_cell's_tails": 0, "each_molecule's_bonds_to_the_face_Å": ["O–W 2.09", "O–W 2.10"], "packings_relaxed_with_the_potential": 479, "DFT's_other_packings_above_it_eV_per_molecule": [0.0, 0.02]}, {"molecules_per_nm²": 1.84, "area_per_molecule_Å²": 54.2, "molecules_in_the_cell": 1, "k_points": "2×2", "energy_of_the_equation_per_molecule_eV": {"rev-vdW-DF2": -2.57, "r²SCAN+rVV10": -2.72, "optB88-vdW": -3.29, "BEEF-vdW": -1.89}, "energy_per_area_in_rev-vdW-DF2_eV_per_nm²": -4.7, "change_of_work_function_eV": {"rev-vdW-DF2": -0.47, "r²SCAN+rVV10": -0.47, "optB88-vdW": -0.47, "BEEF-vdW": -0.46}, "tilt_of_each_tail_degrees": [71], "thickness_Å": 9.0, "gauche_bonds_within_the_cell's_tails": 0, "each_molecule's_bonds_to_the_face_Å": ["O–W 2.27"], "packings_relaxed_with_the_potential": 240, "DFT's_other_packings_above_it_eV_per_molecule": [0.02, 0.48], "doubts": ["Some of these results are doubtful; see the notes after them."], "notes_on_the_results": {"doubts": ["Protons moved as it relaxed. In each cell the molecules have given none to the face, where by the equation they give 1. The values are of the relaxed structure."]}}], "between_the_densities": {"molecules_per_nm²_with_the_lowest_energy_per_molecule": {"rev-vdW-DF2": 3.69, "r²SCAN+rVV10": 3.69, "optB88-vdW": 3.69, "BEEF-vdW": 3.69}, "one_density_is_within_0.05_eV_of_the_lowest_in_every_method": true, "energy_of_each_added_molecule_eV": {"from 1.84 to 3.69 per nm²": {"rev-vdW-DF2": -2.8, "r²SCAN+rVV10": -2.9, "optB88-vdW": -3.6, "BEEF-vdW": -2.0}}, "note": "An added molecule's energy is a small difference between two layers, which magnifies their errors several times."}, "structure_of_one_layer": {"molecules_per_nm²": 3.69, "cell_Å": [[5.187, 5.208, 0.0], [-5.229, 5.208, 0.0], [0.0, 0.0, 60.0]], "atoms_Å": ["O -0.80 6.32 1.00 held", "O -1.10 1.44 1.01 held", "O 2.88 4.85 2.70 held", "O -2.56 7.49 2.78 held", "O -4.86 5.13 2.78 held", "W 4.05 6.33 2.66 held", "W -1.08 6.26 2.66 held", "O -2.29 4.81 2.75 held", "O 0.05 7.77 3.19 held", "W -3.74 3.76 3.41 held", "W 1.56 3.66 3.41 held", "O 0.37 5.11 3.17 held", "O 2.63 7.51 3.17 held", "O 0.11 2.53 3.24 held", "O 4.07 5.95 4.96 held", "O -1.42 6.23 4.98 held", "O 1.92 3.69 5.10 held", "O -3.69 4.07 5.10 held", "O 0.40 7.39 6.67 held", "O -2.21 2.54 6.73 held", "O 0.05 4.71 6.72 held", "W -1.01 6.20 6.66 held", "W -1.07 1.10 6.66 held", "O 0.46 2.13 6.73 held", "O 2.63 5.15 7.22 held", "W 1.60 3.62 7.29 held", "W -3.71 3.69 7.29 held", "O -0.02 9.96 7.22 held", "O -2.19 7.70 7.23 held", "O -2.53 5.11 7.28 held", "O -0.68 6.24 8.86 held", "O -0.98 1.37 8.87 held", "O 1.51 8.44 9.00", "O 1.18 3.58 9.01", "O 3.13 4.63 10.51", "O -2.57 7.24 10.61", "O -4.62 5.12 10.61", "W 4.24 6.13 10.59", "W -1.05 6.18 10.60", "O -2.03 4.59 10.60", "O 0.02 7.75 11.11", "W 1.60 8.73 11.12", "W 1.58 3.60 11.12", "O 0.56 5.15 11.10", "O 2.67 7.21 11.11", "O 0.09 2.49 11.19", "O 4.24 5.76 12.74", "O -1.32 6.11 12.76", "O 2.03 3.59 12.84", "O -3.49 3.92 12.85", "O 0.67 7.16 14.32", "O -1.89 2.45 14.53", "O 0.10 4.52 14.54", "W -0.93 6.23 14.50", "W 4.42 6.00 14.51", "O 0.73 1.91 14.41", "O 2.72 5.09 14.94", "W 1.63 3.58 14.90", "W 1.83 8.66 14.90", "O 0.13 9.68 14.90", "O -1.95 7.71 14.90", "O -2.45 5.05 15.04", "O 1.63 8.30 16.67", "O 1.42 3.32 16.69", "O 0.03 1.87 18.77", "S -0.47 0.76 17.99", "O 0.41 -0.41 17.98", "O -0.76 1.22 16.55", "C -2.05 0.25 18.62", "C -1.91 -0.39 20.01", "C -3.25 -0.97 20.46", "C -3.16 -1.71 21.80", "C -4.49 -2.36 22.18", "C -4.46 -3.08 23.53", "C -5.79 -3.75 23.87", "C -5.80 -4.43 25.24", "C -7.13 -5.11 25.57", "C -7.15 -5.77 26.95", "C -8.47 -6.46 27.29", "C -8.48 -7.12 28.66", "C -9.80 -7.81 29.00", "C -9.81 -8.48 30.37", "C -11.15 -9.15 30.69", "C -11.21 -9.80 32.08", "C -12.56 -10.47 32.36", "C -12.64 -11.12 33.74", "H -2.45 -0.46 17.89", "H -2.69 1.15 18.63", "H -1.54 0.36 20.73", "H -1.16 -1.20 19.96", "H -3.62 -1.67 19.70", "H -4.00 -0.15 20.54", "H -2.37 -2.48 21.74", "H -2.85 -1.00 22.60", "H -5.29 -1.59 22.20", "H -4.77 -3.08 21.38", "H -3.66 -3.84 23.53", "H -4.21 -2.35 24.32", "H -6.04 -4.50 23.09", "H -6.61 -3.00 23.83", "H -5.57 -3.68 26.02", "H -4.99 -5.18 25.28", "H -7.36 -5.87 24.80", "H -7.95 -4.36 25.52", "H -6.33 -6.51 27.00", "H -6.92 -5.01 27.72", "H -8.70 -7.21 26.51", "H -9.29 -5.71 27.24", "H -7.65 -7.87 28.71", "H -8.25 -6.36 29.43", "H -10.03 -8.56 28.22", "H -10.62 -7.06 28.95", "H -9.00 -9.23 30.43", "H -9.58 -7.73 31.15", "H -11.36 -9.92 29.92", "H -11.96 -8.41 30.60", "H -11.01 -9.04 32.85", "H -10.40 -10.55 32.17", "H -13.36 -9.72 32.25", "H -12.74 -11.24 31.58", "H -12.50 -10.36 34.54", "H -11.86 -11.88 33.87", "H -13.61 -11.60 33.90", "O -0.48 6.14 16.55", "S -0.93 6.43 17.99", "O -2.09 7.34 17.99", "O 0.18 6.91 18.78", "C -1.47 4.87 18.62", "C -2.11 5.01 20.00", "C -2.69 3.67 20.46", "C -3.44 3.77 21.79", "C -4.11 2.45 22.17", "C -4.83 2.48 23.52", "C -5.50 1.15 23.86", "C -6.18 1.14 25.23", "C -6.84 -0.20 25.57", "C -7.50 -0.22 26.94", "C -8.17 -1.55 27.28", "C -8.84 -1.57 28.65", "C -9.50 -2.90 28.99", "C -10.17 -2.92 30.37", "C -10.84 -4.26 30.69", "C -11.48 -4.33 32.07", "C -12.13 -5.68 32.36", "C -12.77 -5.76 33.75", "H -0.59 4.21 18.61", "H -2.20 4.49 17.88", "H -2.92 5.77 19.95", "H -1.36 5.37 20.72", "H -1.88 2.93 20.54", "H -3.40 3.30 19.69", "H -2.74 4.08 22.59", "H -4.21 4.57 21.72", "H -4.82 2.16 21.37", "H -3.34 1.65 22.19", "H -4.10 2.74 24.32", "H -5.59 3.29 23.51", "H -4.74 0.34 23.82", "H -6.24 0.90 23.08", "H -6.93 1.94 25.27", "H -5.43 1.38 26.01", "H -6.08 -1.01 25.51", "H -7.60 -0.44 24.79", "H -6.74 0.01 27.71", "H -8.25 0.59 27.00", "H -7.42 -2.37 27.23", "H -8.93 -1.79 26.50", "H -8.08 -1.33 29.43", "H -9.59 -0.76 28.70", "H -8.75 -3.71 28.94", "H -10.26 -3.14 28.22", "H -9.42 -2.69 31.15", "H -10.93 -2.12 30.42", "H -10.08 -5.07 30.60", "H -11.61 -4.48 29.92", "H -12.24 -3.53 32.16", "H -10.72 -4.11 32.84", "H -12.90 -5.88 31.59", "H -11.37 -6.48 32.25", "H -13.55 -4.99 33.87", "H -12.02 -5.60 34.54", "H -13.24 -6.74 33.92", "H 1.03 8.89 17.29", "H 2.07 2.74 17.28"]}, "run_times": ["rev-vdW-DF2 relaxation of a molecule in VASP, with the learned potential PET-MAD-S choosing the steps, 3 runs (60 atoms): 833 to 1,070 s each on 32 vCPUs (AMD EPYC).", "single points of a molecule in VASP, in rev-vdW-DF2, optB88-vdW, BEEF-vdW (60 atoms): 626 s on 32 vCPUs (AMD EPYC).", "single points of a molecule in VASP, in r²SCAN+rVV10 (60 atoms): 760 s on 32 vCPUs (AMD EPYC).", "search over packings with the learned potential PET-MAD-S and D3, 6 runs (88 to 184 atoms): 964 to 2,667 s each on 32 vCPUs (AMD EPYC, Intel Xeon).", "rev-vdW-DF2 relaxation in VASP, with the learned potential PET-MAD-S choosing the steps, 9 runs (64 to 184 atoms): 1,228 to 8,925 s each on 32 vCPUs (AMD EPYC).", "single points in VASP, in rev-vdW-DF2, optB88-vdW, BEEF-vdW, 3 runs (64 to 184 atoms): 644 to 1,331 s each on 32 vCPUs (AMD EPYC, Intel Xeon).", "single points in VASP, in r²SCAN+rVV10, 3 runs (64 to 184 atoms): 1,117 to 1,702 s each on 32 vCPUs (AMD EPYC, Intel Xeon).", "single points in VASP, in rev-vdW-DF2, with spin, 2 runs (124 to 184 atoms): 1,272 to 1,636 s each on 32 vCPUs (AMD EPYC).", "search over packings with the learned potential PET-MAD-S and D3, 6 runs (76 to 124 atoms): 452 to 1,075 s each on 16 vCPUs (AMD EPYC, Intel Xeon)."]}